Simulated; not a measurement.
{"formula": "Y4RhAu3", "space_group": "P4/mmm", "property": "optical response and colour of a metal", "method": {"name": "r²SCAN", "program": "dft", "known_error": "In our tests on 21 metals, its reflectance near 633 nm missed the measured one by 4 percentage points in the median, but by 19 to 28 in copper, TiN and AuAl₂, and in an earlier test by 38 in VN."}, "notes": ["The spectrum is that of independent particles, without local fields or spin–orbit coupling. The free electrons' damping isn't calculated, but taken as 0.1 eV. The transitions between bands are smeared by 0.1 eV, and their lifetimes, which would smooth peaks and dips, are left out.", "A reflectance is a flat surface's at normal incidence, and the colour is that of its mirror reflection in daylight. They and ε are means over polarisations. The film is free-standing and has that mean ε, and the sunlight is AM1.5G. The sphere is far smaller than the wavelength, and a value for a range is a mean over photon energy. The dip is the lowest clear local minimum from 390 to 750 nm, and its place is only rough.", "r²SCAN puts the filled d bands of Au too high, so any transitions from them begin too low, in a true metal by some tenths of an eV.", "The lowest plasmon is taken as the first energy at which ε₁ rises through zero with an ε₂ under 2, or under 5 if that zero is sharp. The strongest peak of energy loss can lie far higher. Over 8 eV ε₁ often grazes zero, so the plasmon can be many eV wide, and another zero could have counted. Its energy hasn't been tested against measurement."], "values": {"unscreened_plasma_energy_of_free_electrons_eV": 5.3, "least_unscreened_plasma_energy_over_polarisations_eV": 5.1, "polarisation_of_plasmon_and_onset": "none, as they are those of the mean ε", "lowest_plasmon_eV": 11.35, "interband_onset_eV": null, "reflectance_percent": {"450 nm": 31, "550 nm": 37, "633 nm": 53, "650 nm": 56}, "permittivity_at_633_nm": {"ε1": -4.3, "ε2": 6.4}, "dip_in_reflectance": {"wavelength_nm": 480, "reflectance_percent": 30}, "interband_ε2": {"0.5 eV": 63, "0.75 eV": 38, "1 eV": 22, "1.25 eV": 11, "1.5 eV": 6.8, "2 eV": 5.8, "3 eV": 7.6, "5 eV": 8.0}, "plasmonic_quality_−ε1/ε2_at_633_nm": 0.68, "colour_CIELAB": {"L*": 69, "a*": 11, "b*": 11, "C*": 16}, "sunlight_absorbed_by_an_opaque_piece_percent": 38, "daylight_through_a_10_nm_film_percent": 55, "width_of_hyperbolic_range_eV": 0.0, "absorption_of_a_small_sphere_in_water_um2_per_um3": {"400 to 700 nm": 29, "700 to 1350 nm": 6.5}, "mean_interband_ε2_from_800_to_2500_nm": 25}, "structure": {"cell": {"a": 3.538, "c": 14.227}, "sites": [["Y", "2g", 0, 0, 0.1166], ["Y", "2g", 0, 0, 0.3724], ["Rh", "1c", 0.5, 0.5, 0], ["Au", "1d", 0.5, 0.5, 0.5], ["Au", "2h", 0.5, 0.5, 0.2448]], "relaxed_in": "r²SCAN", "starting_structure": "a calculated one from the Alexandria database"}, "ground_state": {"method": "r²SCAN", "program": "dft", "energy_above_hull_meV_per_atom": 39, "magnetic_order": "none"}, "notes_on_the_results": {"notes": ["The free electrons' plasma energy is 5.30 eV (5.4 across c and 5.1 along c). The mean ε₁ first rises through zero at 2.35 eV, but with an ε₂ of 6.0 that is too damped to count as a plasmon. The lowest zero that is sharp, or has little loss, is the plasmon at 11.35 eV.", "Up to 8 eV, the mean ε₂ of the transitions between bands has a local peak of 9.6 at 4.6 eV. It is already over 1 at 0.3 eV, the lowest energy that is looked at, so no onset is given. A clear window, in which it stays under 1 just above the plasmon, is looked for only where the plasmon lies under 5 eV.", "At 633 nm, by axis, ε is −3.3 + 5.4i across c and −6.4 + 8.3i along c. Depending on the polarisation, it reflects 50% across c and 60% along c, a contrast of 10 points.", "Between 0.5 and 5 eV, a small sphere of it in water absorbs with its most prominent peak at 2.12 eV, where its cross-section for each volume is 36 μm² per μm³ and ε is −1.5 + 5.6i for the polarisation that absorbs most. By 5 eV that cross-section has risen further, to 53. The sphere's plasmon needs ε₁ near −3.5 and a small ε₂.", "From 5.88 eV to 6.13 eV, ε₁ is negative for one polarisation and positive for another, and that is the widest of several such stretches. But to count as hyperbolic it has to be larger in size than ε₂ in both, and no such range is 0.05 eV wide. Within that stretch it comes nearest at 5.96 eV, where ε is −1.3 + 7.1i across c and 0.18 + 6.8i along c."]}, "run_times": {"this_property": ["r²SCAN single point with independent-particle optics (8 atoms, 324 k-points, 162-point k-mesh for the optics, 138 bands, k·p interpolation between the k-points): 1.8 min on 4 vCPUs (AMD EPYC)."]}}